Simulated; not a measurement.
{"formula": "Pb4ZrTi3O12", "space_group": "I4mm", "property": "surface energy and band edges", "of": {"face": "(0 0 1)", "terminations": ["half a plane of Pb, with 4 O at 0.59 Å beneath it as cut", "half a plane of Pb, with 8 O at 1.54 Å beneath it as cut"]}, "method": {"name": "r²SCAN on a slab", "program": "dft"}, "notes": ["The cut leaves half of one plane on each side, and a face that ends in a whole plane can have very different values.", "The cut breaks 16.2 Pb–O (2.46 to 2.73 Å), 1.6 Ti–O (2.51 Å) and 1.6 Zr–O (2.45 Å) bonds per nm², besides 9.7 Pb–O (2.86 to 2.94 Å) contacts, for the two new faces together.", "The slab's two sides differ, so its energy and stress are their means, and any pair of numbers is in the order of the terminations.", "The slab is bare and stoichiometric. A learned potential (PET-OMat) chose its cut.", "The values leave out spin–orbit coupling.", "The remaining notes are on the crystal's structure and ground state.", "The gap in r²SCAN is typically 20 to 30% too narrow, by our tests."], "caution": "Some of these results are doubtful; see the notes after them.", "values": {"mean_surface_energy_J_per_m2": null, "ionisation_energy_eV": null, "electron_affinity_eV": null}, "structure": {"cell": {"a": 7.869, "c": 8.669}, "sites": [["Pb", "8c", 0.241, 0.241, 0], ["Zr", "2a", 0, 0, 0.2853], ["Ti", "2a", 0, 0, 0.7703], ["Ti", "4b", 0, 0.5, 0.2744], ["O", "2a", 0, 0, 0.0594], ["O", "2a", 0, 0, 0.5675], ["O", "4b", 0, 0.5, 0.0734], ["O", "8d", 0.2482, 0, 0.8185], ["O", "8d", 0.2601, 0, 0.3261]], "relaxed_in": "r²SCAN", "starting_structure": "an ordered model of a disordered alloy, made by putting other elements into a structure from the Materials Project or the Crystallography Open Database and relaxing it with the learned potential PET-OMat", "slab": {"atoms": 100, "thickness_A": 21.7, "surface_cell": {"a": 7.87, "b": 7.87, "gamma": 90.0}}}, "ground_state": {"method": "r²SCAN", "program": "dft", "energy_above_hull_meV_per_atom": 17, "magnetic_order": "none"}, "notes_on_the_results": {"notes": ["As cut, the slab has an electric field inside, from a polar cut or from charge that passes between its sides, and it wasn't relaxed. Another termination of this face needn't have one. Such a field tilts a slab's levels, and makes its energy depend on its thickness. So its figures are unreliable, and none is given as a value."], "on_the_method": {"known_error": "None applies, since it gives no value."}}, "run_times": {"this_property": ["The learned potential PET-OMat, first guess at the structure, which DFT may not use (20 atoms): 8 s on 4 vCPUs (AMD EPYC).", "The learned potential PET-OMat, screening and relaxations of candidate slabs, 5 runs (at most 128 atoms): from 2.2 min (1 face) to 9.2 min (12 faces) on 16 vCPUs (AMD EPYC), summing to 21 min.", "r²SCAN single point, 18 runs (cell with vacuum): from 18 s (60 atoms, 4 k-points) to 3.1 min (160 atoms, 6 k-points) on 16 vCPUs, summing to 21 min.", "r²SCAN single point, 8 runs: from 17 s (20 atoms, 45 k-points) to 58 s (60 atoms, 9 k-points, cell with vacuum) on 4 vCPUs, summing to 4.4 min.", "r²SCAN relaxation in a fixed cell, 10 runs (cell with vacuum): from 47 s (40 atoms, 9 k-points, 10 steps) to 6.0 min (160 atoms, 4 k-points, 17 steps) on 16 vCPUs (AMD EPYC), summing to 22 min.", "r²SCAN single point with band energies, 5 runs (cell with vacuum): from 55 s (60 atoms, 9 k-points, bands at 20 k-points) to 7.4 min (160 atoms, 6 k-points, bands at 17 k-points) on 16 vCPUs (AMD EPYC), summing to 19 min.", "r²SCAN single point with band energies, 2 runs (20 atoms, bands at 1 k-point): 13 s (3×3×3 k-mesh) and 16 s (32 k-points) on 4 vCPUs (AMD EPYC).", "HSE06 single point (20 atoms, 32 k-points): 22 s on 16 vCPUs (AMD EPYC).", "HSE06 single point, 4 runs (cell with vacuum): from 10 min (40 atoms, 4 k-points) to 84 min (100 atoms, 2 k-points) on 16 vCPUs (AMD EPYC), summing to 2.2 h.", "Together these used 58 vCPU-hours.", "These runs were for 8 cuts of its faces together."]}}